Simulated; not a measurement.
{"formula": "NbV5Ru4", "space_group": "P4/mmm", "property": "orbital make-up of the electronic states", "method": {"name": "r²SCAN, with Löwdin's projections of the states", "program": "our DFT code", "known_error": "In our tests on 61 crystals, our DFT code and VASP agreed within 0.05 eV on a centre and 1 point on a share nine times in ten, but another choice of orbitals often changes a share by 10 to 60% of itself, and typically moves a centre by 0.1 eV, or by 0.3 for an early metal's d and 0.7 for a metal's p."}, "notes": ["Our DFT code projects the states on free atoms' orbitals, made orthogonal by Löwdin's method, and our own script averages over energy, so counts and shares are approximate.", "A shell's centre is the mean energy of the middle 80% of its filled states, over all its element's atoms, and its marks are the means around their 10% and 90% points. Its count includes its share of the bonds, so a formally empty shell has one too.", "Energies are from the Fermi level, and states are counted down to −12 eV, or −17 for Nb 4d and V 3d. A shell may have gaps between its marks, so its centre is a mean and needn't be a level. Weight in a distant band can pull a mark far out, and the centre too.", "Densities of states are of both spins, and are converged to about 5%, except beside narrow peaks and in dips. Those at the Fermi level are averaged over about 0.1 eV, so beside a steep edge they take in its tail.", "The rest of the states lies in shells that aren't named, such as most elements' outer s, or in no orbital, as between the atoms. Most metals' empty p shells aren't projected on, so their neighbours' counts and shares take in part of that weight.", "The remaining notes are on the crystal's structure and ground state.", "r²SCAN can give a metal moments that are too large, or that the real one lacks, and can choose the wrong order."], "values": {"filled_shells": {"Nb 4d": {"electrons_per_atom": 4.4, "centre_eV": -2.24, "lower_mark_eV": -4.1, "upper_mark_eV": -0.7}, "V 3d": {"electrons_per_atom": 3.8, "centre_eV": -2.43, "lower_mark_eV": -4.7, "upper_mark_eV": -0.4}, "Ru 4d": {"electrons_per_atom": 7.3, "centre_eV": -3.48, "lower_mark_eV": -5.1, "upper_mark_eV": -1.7}}, "states_at_the_fermi_level_per_eV_per_atom": 0.86, "mean_states_per_eV_per_atom_in_ranges_from_the_fermi_level": {"−1.5 to 0 eV": 0.7, "−0.3 to 0 eV": 0.84, "0 to 0.3 eV": 1.0, "0 to 1.5 eV": 1.61}, "shares_at_the_fermi_level_percent": {"V 3d": 63, "Ru 4d": 24, "Nb 4d": 5, "the rest": 7}, "states_at_the_fermi_level_per_eV_per_atom_of_its_element": {"Nb 4d": 0.47, "V 3d": 1.08, "Ru 4d": 0.52}}, "structure": {"cell": {"a": 3.016, "c": 15.226}, "sites": [["Nb", "1a", 0, 0, 0], ["V", "1d", 0.5, 0.5, 0.5], ["V", "2h", 0.5, 0.5, 0.1065], ["V", "2h", 0.5, 0.5, 0.3038], ["Ru", "2g", 0, 0, 0.2058], ["Ru", "2g", 0, 0, 0.4032]], "relaxed_in": "r²SCAN", "starting_structure": "a calculated one from the Alexandria database"}, "ground_state": {"method": "r²SCAN", "program": "our DFT code", "energy_above_hull_meV_per_atom": 86, "magnetic_order": "antiferromagnetic"}, "notes_on_the_results": {"notes": ["Within 1.5 eV of the Fermi level the density of states, per eV and atom and averaged over about 0.1 eV, is highest (2.12) at +0.80 eV. Within 1.5 eV of the Fermi level it is lowest (0.52) at −0.80 eV."]}, "run_times": {"this_property": ["Our DFT code, r²SCAN single point with density of states (20 atoms, 432 k-points, 1,452-point k-mesh for the density of states, spin-polarised): 2.5 min on 16 vCPUs (AMD EPYC)."]}}